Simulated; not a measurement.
{"formula": "MoSi2", "space_group": "I4/mmm", "property": "dilute substitutional solute", "of": {"solute": "Ga"}, "method": {"name": "r²SCAN supercell, relaxed in a fixed cell and corrected for its strain", "program": "dft", "known_error": "In pure non-magnetic metals, plain r²SCAN missed 22 measured heats of solution by 0.13 eV on average and up to 0.5, 32 changes of volume by 0.6 Å³ and up to 3.8, with transition metals' the worst, and 18 bindings with a vacancy by 0.07 eV and up to 0.2, and all three heats at saturation were 0.3 to 0.7 eV too high; no compound was checked."}, "notes": ["One atom of Ga took the place of one of Si or Mo in a supercell of 60 atoms that repeats every 10.1 Å, and the atoms were relaxed in the fixed cell. Each of two unlike sites was calculated.", "No site between the atoms was calculated. Each relaxation kept its starting symmetry, so a lower form with less would have been missed. Zero-point motion and the entropy of vibrations are left out."], "caution": "Some of these results are doubtful; see the notes after them.", "values": {"replaces": "Si", "heat_of_solution_from_its_element_eV": -0.03, "chemical_potential_of_the_replaced_atom_for_that_heat_from_its_element_eV": -0.55, "heat_of_solution_at_saturation_eV": 0.11, "change_of_volume_Å3_per_solute_atom": 2.4, "strongest_binding_with_a_neighbouring_vacancy_that_is_not_rare_at_that_chemical_potential_eV": null}, "structure": {"cell": {"a": 3.202, "c": 7.819}, "sites": [["Mo", "2a", 0, 0, 0], ["Si", "4e", 0, 0, 0.3353]], "relaxed_in": "r²SCAN", "starting_structure": "a measured one from the Crystallography Open Database"}, "ground_state": {"method": "r²SCAN", "program": "dft", "energy_above_hull_meV_per_atom": 0, "magnetic_order": "none"}, "notes_on_the_results": {"notes": ["With a vacancy of Si at 2.63 Å, a check fails. The electrons or holes that it frees crowd the bands of so small a supercell, which can make its energy far too high. So any figure below for the binding energy is only as calculated, and doesn't count as a value.", "Its heat of solution on Si is −0.03 eV, counted from α-Ga (space group Cmce), so dissolving it gives off heat. That is for the growth of the host that favours the solute most, with a chemical potential, counted from the element at 0 K, of −0.55 eV for Si, in equilibrium with solid Mo₅Si₃ from the Materials Project. It would be 3.92 eV on Mo, in the growth that favours each. So those differences aren't site preferences. In a growth in which the host is poorest in Si, the Ga prefers the site of Si to that of Mo by 5.06 eV. In a growth in which the host is poorest in Mo, the Ga prefers the site of Si to that of Mo by 3.40 eV. At saturation the heat on Si is 0.11 eV, with chemical potentials, counted from the elements at 0 K, of −0.14 eV for Ga and −0.55 eV for Si, in equilibrium with solid MoGa₄ (structure by analogy) and solid Mo₅Si₃ from the Materials Project. That heat depends on how stable solid MoGa₄ really is, for which only a predicted structure was used. The higher that is, the less dissolves.", "Relaxing moves the nearest atoms: 5 Si by under 0.01 Å on average; 5 Mo by 0.04 Å outwards on average. By the cell's stress and the host's bulk modulus, each atom of Ga would swell the crystal by 2.4 Å³, or 18% of a mean atom's volume. No moment was put on the solute.", "Its binding energy with a vacancy of Si at 2.63 Å is −0.26 eV, so they repel. There the Ga, which is on Si, moves 0.18 Å towards the empty site. With other neighbours it is 0.09 eV for Mo at 2.60 Å, −0.11 eV for Mo at 2.62 Å and −0.34 eV for Si at 2.58 Å. Each is counted from the solute and the vacancy in cells of their own, with every cell corrected for its strain. A lone vacancy takes 2.39 eV on Si and 3.61 eV on Mo, in the growth for which the heat of solution is given. A kind that takes over 0.3 eV more than the cheapest is rare, and its binding doesn't count.", "With the Ga on Mo, a check fails. The electrons or holes that it frees crowd the bands of so small a supercell, which can make its energy far too high. That bears on no value, but does on any figure above for that site or pair."]}, "run_times": {"this_property": ["Choice of a supercell: 4 s on 16 vCPUs (Intel Xeon).", "r²SCAN single point, 3 runs (3 atoms, 4,000 k-points): 35 to 55 s each on 4 vCPUs (Intel Xeon), summing to 2.4 min.", "r²SCAN single point, 16 runs: from 16 s (60 atoms, 3×3×3 k-mesh, spin-polarised) to 4.3 min (59 atoms, 200 k-points) on 16 vCPUs (AMD EPYC), summing to 21 min.", "r²SCAN relaxation in a fixed cell, 16 runs (3×3×3 k-mesh): from 20 s (60 atoms, 5 steps) to 96 s (59 atoms, 8 steps) on 16 vCPUs (AMD EPYC), summing to 9.8 min.", "Together these used 8.5 vCPU-hours.", "Its runs, timed or not, include those on the perfect crystal, but not any shared ones behind its elements' energies and its competing phases."]}}